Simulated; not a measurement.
{"step": "CCCCC* → CCC* + C2*", "face": "NiAl(110)", "about": "Part of a survey of atoms and small clusters of C, B, Si and P, some with N or O, which a precursor or co-reactant might leave in the thermal atomic layer deposition of NiAl on itself. The slab was cut from the crystal at rev-vdW-DF2's lattice (a = 2.881 Å), and is 6.2 Å thick, with its lowest 50% of atoms held and Al and Ni outermost. In rev-vdW-DF2 it had the lowest surface energy of 8 endings of 5 low-index faces that aren't polar, each in its smallest cell, at chemical potentials midway between those of the film's equilibria with its two neighbouring solids. In rev-vdW-DF2's tests of this slab with Cl, CO and an adatom, a finer k-mesh than the energies' moved an energy of adsorption by up to 0.02 eV (1.2%), a wider cell (where the site was the same) by 0.01 eV (1.1%), and more held layers by 0.04 eV (2.9%), where the percentages are of those energies' mean size.", "method": "Plane-wave PAW DFT in our DFT code. rev-vdW-DF2 made the structures and vibrations, from starts that learned potentials proposed, and r²SCAN+rVV10, optB88-vdW and RPBE are single points on those structures. optB88-vdW is close kin to rev-vdW-DF2, so their agreement shows little, and RPBE has no dispersion, so it binds large fragments too weakly. A star marks what is adsorbed. Each fragment is alone in its cell on a clean face, where a film that grows is crowded and rough. Energies are electronic, with no zero-point energy unless they say so. The slab is Al32Ni32, with its lowest 32 atoms held, in a cell of 0.94 nm² by 20 Å, with a dipole correction. Its k-mesh is 2×2 shifted for structures and 3×3 for energies, which are extrapolated from a Gaussian smearing of 0.2 eV. Each energy had a search for lower electronic states. rev-vdW-DF2's also tested for a magnet, and the other methods have spin only where it found one. Wavenumbers are with the slab held still, so by the reduced mass the stretch of a bond to one of its atoms is too low, by up to about half where that atom is much the lighter. Reactants and products are each at their lowest found, and apart, from runs that aren't among those timed here. Atoms count as bonded within 1.22 times the sum of their covalent radii plus 0.1 Å, and hollows of different stacking aren't told apart.", "search": "The learned potential PET-MAD began 18 scans and 40 guesses with the bonds half made, and refined the lowest, which it also tried at 24 other places. Another learned potential climbed from 32 copies of the lowest tops. DFT tried 4 of the lowest paths, and a lower one may exist. Moves between sites and conformers are taken to be faster than the step. One calculator jumped between all these structures, which is the likely cause of any warning on its trajectory's energy.", "known_errors": ["Against 15 barriers of small molecules on Ru, Rh, Ir and NiAl, derived from measurements (three are those of functionals that match molecular beams, one of them RPBE), the mean absolute error was 0.41 eV (46% of the mean size) in rev-vdW-DF2, 0.50 (55%) in r²SCAN+rVV10, 0.35 (39%) in optB88-vdW and 0.16 (18%) in RPBE. On average rev-vdW-DF2 put the 7 from the gas 0.56 eV (77%) too low, the 5 splittings on the surface 0.29 eV (31%) too low and the 3 recombinations 0.28 eV (22%) too high. In rev-vdW-DF2, 29 differences between them of over 0.2 eV (0.87 on average) were 58% off, and 86% had the right sign. So rev-vdW-DF2 missed our pass mark (0.2 eV and 25%, with differences under 50% off and 85% right in sign). RPBE met it. Trends between faces are barely tested. No measured case had a halogen, a precursor or a large ligand, or was on Mo or a silicide.", "No measured case had B, Si, P, a bare cluster or a C–C scission, and the error in an energy of formation grows with each atom.", "A random 162 steps were searched again on PET-MAD alone, about three times as hard and from another seed. In rev-vdW-DF2 its top was over 0.1 eV lower (about 14% of a typical barrier) in 24, and that much higher in 11. Only 10 of the lower ones were converged saddles that lead to the products, and those were at most 0.5 eV lower.", "As a test of the program alone, VASP made r²SCAN+rVV10 single points on the same structures for 1099 steps of smaller fragments without spin. Its barriers differed from our DFT code's by a mean 0.004 eV (0.6% of their mean size), and by at most 0.03."], "outcome": "The top is a saddle that was converged on DFT's forces, with a negative curvature along its mode. DFT relaxations from its two sides gave the structures before and after it. Those could stop at 0.05 eV/Å, so either may be a shelf and no true minimum.", "top_above_the_reactants_eV": {"rev-vdW-DF2": 1.31, "r²SCAN+rVV10": 1.33, "optB88-vdW": 1.17, "RPBE": 1.44, "range": "0.27 eV, 21% of their mean size (0.16 eV without RPBE)"}, "reaction_energy_eV": {"rev-vdW-DF2": 0.22, "r²SCAN+rVV10": 0.07, "optB88-vdW": 0.06, "RPBE": 0.36, "range": "0.30 eV, 169% of their mean size (0.16 eV without RPBE)", "signs": "agree"}, "rates": {"about": "By transition-state theory, at kT/h over the highest in free energy of the top and the two sides, with no tunnelling, diffusion or count of equivalent paths. Where two fragments meet, a constant is per site, and is to be multiplied by both coverages. The adsorbate's atoms vibrate harmonically on a rigid slab, with imaginary modes and those under 50 cm⁻¹ raised to that, which understates the entropy of what is loosely bound.", "°C": [200, 300, 400], "forward": {"rev-vdW-DF2_zero_point_change_to_the_top_eV": -0.02, "rev-vdW-DF2_prefactor_over_the_top_at_300_°C_per_s": "1.4e+12", "log10_rate_constant_per_s": {"rev-vdW-DF2": [-1.6, 0.8, 2.5], "r²SCAN+rVV10": [-1.8, 0.6, 2.3], "optB88-vdW": [-0.2, 2.0, 3.5], "RPBE": [-2.9, -0.3, 1.5], "range": [2.7, 2.3, 2.0], "range_without_RPBE": [1.6, 1.4, 1.2]}}, "backward": {"rev-vdW-DF2_zero_point_change_to_the_top_eV": -0.03, "rev-vdW-DF2_prefactor_over_the_top_at_300_°C_per_s": "4.9e+12", "log10_rate_constant_per_s": {"rev-vdW-DF2": [1.4, 3.4, 4.8], "r²SCAN+rVV10": [-0.4, 1.9, 3.5], "optB88-vdW": [1.1, 3.2, 4.6], "RPBE": [1.6, 3.5, 4.9], "range": [2.0, 1.6, 1.4], "range_without_RPBE": [1.8, 1.5, 1.3]}}}, "in_rev-vdW-DF2": {"apart": {"CCCCC*": "C to 2 Al and 2 Ni (×2); C to 1 Al and 1 Ni (×2)", "C2*": "C to 1 Al and 2 Ni (×2)", "CCC*": "C to 1 Al and 2 Ni; C to 1 Al and 1 Ni; C to 2 Al and 1 Ni"}, "along_the_path": {"before": {"eV_against_the_top_on_the_structures_mesh": -0.8, "parting_C3–C4_Å": 1.45, "bonded": "C to 2 Al and 1 Ni; C to 1 Al and 2 Ni; C to 1 Al and 1 Ni (×2); C to 2 Al and 2 Ni"}, "top": {"eV_against_the_top_on_the_structures_mesh": 0.0, "parting_C3–C4_Å": 2.0, "bonded": "C to 2 Al and 1 Ni; C to 1 Al and 1 Ni (×3); C to 1 Al and 2 Ni"}, "after": {"eV_against_the_top_on_the_structures_mesh": -0.81, "parting_C3–C4_Å": 3.04, "bonded": "C to 2 Al and 1 Ni; C to 1 Al and 1 Ni; C to 1 Al and 2 Ni (×3)"}}, "at_the_top": {"bonds_to_the_slab_Å": {"C1–Al(s)": [2.02, 2.13], "C1–Ni(s)": [2.07], "C2–Ni(s)": [2.08], "C2–Al(s)": [2.34], "C3–Al(s)": [1.97], "C3–Ni(s)": [2.01], "C4–Ni(s)": [2.02], "C4–Al(s)": [2.03], "C5–Al(s)": [1.95], "C5–Ni(s)": [2.04, 2.1]}, "own_bonds_Å": {"C1–C2": 1.32, "C2–C3": 1.36, "C4–C5": 1.33}, "bader_charge_e": -3.6, "bader_charges_e": {"C1": -0.92, "C2": -0.5, "C3": -0.63, "C4": -0.68, "C5": -0.87}, "work_function_eV": {"clean": 4.89, "with_it": 5.14}, "d_band_centre_of_the_bonded_atoms_when_clean_eV": -1.53, "largest_move_of_a_slab_atom_Å": 0.31, "wavenumbers_cm-1": "457i 221 304 334 359 380 402 411 435 468 475 549 1098 1438 1611", "structure_Å": "C1 0.00 0.00 1.33; C2 1.29 0.27 1.40; C3 2.63 0.39 1.20; C4 3.74 2.05 1.38; C5 3.00 3.16 1.27; Al(s) 0.05 1.63 -0.04; Al(s) -1.50 -0.77 0.22; Ni(s) 0.96 -1.04 -0.17; Al(s) 3.63 -0.88 0.07; Ni(s) 2.61 1.77 -0.26; Al(s) 5.28 1.47 0.21; Al(s) 1.63 4.05 0.22; Ni(s) 4.30 3.88 -0.13"}}, "run_times": ["a search for a fragment's poses with the learned potential PET-MAD (69 atoms): 285 s on 16 vCPUs (AMD EPYC).", "a search for a step's saddles with the learned potential PET-MAD (69 atoms): 278 s on 16 vCPUs (AMD EPYC).", "rev-vdW-DF2 search for a saddle and its ends in our DFT code, with the learned potential PET-MAD choosing the steps, 2 runs (69 atoms): 167 to 345 s each on 16 vCPUs (AMD EPYC).", "rev-vdW-DF2 relaxation of a slab in our DFT code (64 atoms): 23 s on 16 vCPUs (AMD EPYC).", "rev-vdW-DF2 single point on a slab in our DFT code, with a search for lower electronic states, 3 runs (64 to 69 atoms): 11 to 173 s each on 16 vCPUs (AMD EPYC).", "r²SCAN+rVV10 single point on a slab in our DFT code, with a search for lower electronic states, 2 runs (64 to 69 atoms): 55 to 76 s each on 16 vCPUs (AMD EPYC).", "optB88-vdW single point on a slab in our DFT code, with a search for lower electronic states, 2 runs (64 to 69 atoms): 19 to 29 s each on 16 vCPUs (AMD EPYC).", "RPBE single point on a slab in our DFT code, with a search for lower electronic states, 2 runs (64 to 69 atoms): 16 to 25 s each on 16 vCPUs (AMD EPYC).", "searches for saddles and their ends with a learned potential, and not DFT (69 atoms): 19 s on one shared H100.", "rev-vdW-DF2 force constants of an adsorbate by finite differences in our DFT code (69 atoms): 497 s on 16 vCPUs (Intel Xeon)."]}